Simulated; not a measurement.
{"formula": "CrN", "space_group": "Pmmn", "property": "orbital make-up of the electronic states", "method": {"name": "r²SCAN, with Löwdin's projections of the states", "program": "our DFT code", "known_error": "In our tests on 61 crystals, our DFT code and VASP agreed within 0.05 eV on a centre and 1 point on a share nine times in ten, but another choice of orbitals often changes a share by 10 to 60% of itself, and typically moves a centre by 0.1 eV, or by 0.3 for an early metal's d and 0.7 for a metal's p."}, "notes": ["Our DFT code projects the states on free atoms' orbitals, made orthogonal by Löwdin's method, and our own script averages over energy, so counts and shares are approximate.", "A shell's centre is the mean energy of the middle 80% of its filled states, over all its element's atoms, and its marks are the means around their 10% and 90% points. Its count includes its share of the bonds, so a formally empty shell has one too.", "What a shell has below the lowest energy that is counted, as in the 2s bands of N, O and F, is left out, so its count can be short.", "Energies are from the Fermi level, and states are counted down to −12 eV. A shell may have gaps between its marks, so its centre is a mean and needn't be a level. Weight in a distant band can pull a mark far out, and the centre too.", "Densities of states are of both spins, and are converged to about 5%, except beside narrow peaks and in dips. Those at the Fermi level are averaged over about 0.1 eV, so beside a steep edge they take in its tail.", "The rest of the states lies in shells that aren't named, such as most elements' outer s, or in no orbital, as between the atoms. Most metals' empty p shells aren't projected on, so their neighbours' counts and shares take in part of that weight.", "The remaining notes are on the crystal's structure and ground state.", "r²SCAN can give a metal moments that are too large, or that the real one lacks, and can choose the wrong order."], "structure": {"origin_choice": 2, "cell": {"a": 3.1, "b": 9.726, "c": 4.464}, "sites": [["Cr", "2a", 0.25, 0.25, 0.0903], ["Cr", "4e", 0.25, 0.6046, 0.4447], ["N", "2b", 0.25, 0.75, 0.1645], ["N", "4e", 0.25, 0.0868, 0.3168]], "relaxed_in": "r²SCAN", "starting_structure": "a calculated one from the Alexandria database"}, "values": {"filled_shells": {"Cr 3d": {"electrons_per_atom": 4.5, "centre_eV": -3.18, "lower_mark_eV": -6.3, "upper_mark_eV": -0.8}, "N 2p": {"electrons_per_atom": 4.1, "centre_eV": -5.38, "lower_mark_eV": -6.7, "upper_mark_eV": -3.4}}, "states_at_the_fermi_level_per_eV_per_atom": 0.39, "mean_states_per_eV_per_atom_in_ranges_from_the_fermi_level": {"−1.5 to 0 eV": 0.48, "−0.3 to 0 eV": 0.37, "0 to 0.3 eV": 0.43, "0 to 1.5 eV": 0.64}, "shares_at_the_fermi_level_percent": {"Cr 3d": 76, "N 2p": 16, "the rest": 8}, "states_at_the_fermi_level_per_eV_per_atom_of_its_element": {"Cr 3d": 0.59, "N 2p": 0.13}}, "ground_state": {"method": "r²SCAN", "program": "our DFT code", "energy_above_hull_meV_per_atom": 284, "magnetic_order": "antiferromagnetic"}, "notes_on_the_results": {"notes": ["Within 1.5 eV of the Fermi level the density of states, per eV and atom and averaged over about 0.1 eV, is highest (1.01) at +1.40 eV. Within 1.5 eV of the Fermi level it is lowest (0.20) at −0.75 eV.", "The remaining notes are on the crystal's structure and ground state.", "The crystal lies 284 meV per atom above another structure of this formula, a measured one (COD 9016422) in space group Fm-3m."]}, "run_times": {"this_property": ["Our DFT code, r²SCAN single point with density of states (12 atoms, 352 k-points, 2,205-point k-mesh for the density of states, spin-polarised): 1.7 min on 16 vCPUs (AMD EPYC)."]}}